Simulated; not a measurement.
{"formula": "RbTl2Zn2F7", "space_group": "I4/mmm", "property": "Bader charges", "method": {"name": "r²SCAN, with Bader's analysis of the density", "program": "our DFT code", "known_error": "In our tests on over 100 crystals, our DFT code's and VASP's mean charges of an element differed by 0.01 e in the median, and by about 0.3 e at most, in perchlorates, where our DFT code's match a calculation with all the electrons."}, "notes": ["A Bader charge is not an oxidation state: in a salt it's usually smaller, and in an alloy it also counts how the atoms share the space.", "Our own script averages the atoms' charges, and gives any maximum of the density on a bond between two like atoms of a non-metal or metalloid to those atoms.", "The values leave out spin–orbit coupling.", "The remaining notes are on the crystal's structure and ground state.", "Without spin–orbit coupling, the gap in r²SCAN of a halide of Tl or Pb is typically about 10% too narrow.", "With spin–orbit coupling a gap in r²SCAN is usually too narrow, so it needn't be nearer the real one than the gap without."], "structure": {"cell": {"a": 4.105, "c": 22.164}, "sites": [["Rb", "2a", 0, 0, 0], ["Tl", "4e", 0, 0, 0.1857], ["Zn", "4e", 0, 0, 0.4071], ["F", "2b", 0, 0, 0.5], ["F", "4e", 0, 0, 0.3174], ["F", "8g", 0, 0.5, 0.0926]], "relaxed_in": "r²SCAN", "starting_structure": "a calculated one, made by putting other elements into a structure from the Materials Project or the Crystallography Open Database and relaxing it with the learned potential PET-OMat"}, "values": {"mean_charges_e": {"Rb": 0.9, "Tl": 0.87, "Zn": 1.51, "F": -0.81}, "mean_basin_volumes_Å3": {"Rb": 21.4, "Tl": 27.9, "Zn": 8.4, "F": 13.2}}, "ground_state": {"method": "r²SCAN", "program": "our DFT code", "energy_above_hull_meV_per_atom": 0, "magnetic_order": "none"}, "run_times": {"this_property": ["Our DFT code, r²SCAN single point with Bader charges (12 atoms, 243 k-points): 7 s on 4 vCPUs (AMD EPYC)."]}}